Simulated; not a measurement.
{"formula": "ScPtAu2", "space_group": "I4/mmm", "property": "Mössbauer parameters", "of": {"nucleus": "197Au"}, "method": {"name": "r²SCAN", "program": "dft", "known_error": "Those of linear gold(I) were 11 to 38% too small, and those of square-planar gold(III) up to 1.9 mm/s off, most of all where the measured one is near zero."}, "notes": ["Spin–orbit coupling is left out, which can move the gradients at and beside Pt and Au. In our tests it moved some heavy elements' by next to nothing, and Bi's in Bi₂Se₃ by over half."], "structure": {"cell": {"a": 3.969, "c": 8.67}, "sites": [["Sc", "2a", 0, 0, 0], ["Pt", "2b", 0, 0, 0.5], ["Au", "4d", 0, 0.5, 0.25]], "relaxed_in": "r²SCAN", "starting_structure": "a calculated one from the Alexandria database"}, "values": {"sites": {"Au": {"isomer_shift_mm_per_s": null, "quadrupole_splitting_mm_per_s": -0.55, "Vzz_1e21_V_per_m2": -5.19, "asymmetry": 0, "Vzz_axis": "along c"}}}, "ground_state": {"method": "r²SCAN", "program": "dft", "energy_above_hull_meV_per_atom": 47, "magnetic_order": "none"}, "notes_on_the_results": {"notes": ["The parameters are for atoms at rest. Velocities are for the γ ray of 77.3 keV. The splitting has the sign of eQVzz, for the ground level's tabulated quadrupole moment Q of +547 mb (Stone, IAEA, INDC(NDS)-0833, 2021).", "At Au the isomer shift comes out as +1.66 mm/s.", "By Löwdin's projections in the DFT code, Au's d orbitals hold 9.64 electrons, and dxy + dx²−y² − (dxz + dyz)/2 − dz² is 0.00, with z along the axis of Vzz. These counts move charge from anions to cations, so they compare only between sites with like neighbours, and to about 0.03 electron. A positive imbalance makes Vzz more positive, but uneven p orbitals, which aren't counted, often outweigh it.", "The isomer shift is against a source in Pt, from the density at the nucleus by a straight line that is fitted to the measured shifts of 12 sites. It misses those by nearly a fifth of their range, so the shift isn't given as a value."]}, "run_times": {"this_property": ["r²SCAN single point with electric field gradients (4 atoms, 16,000 k-points): 63 s on 4 vCPUs (Intel Xeon).", "r²SCAN single point with electric field gradients on a coarser k-mesh as a check (4 atoms, 6,615 k-points): 41 s on 4 vCPUs (Intel Xeon).", "r²SCAN single point (4 atoms, 3,200 k-points): 28 s on 4 vCPUs (AMD EPYC).", "Together these used 8.8 vCPU-minutes."]}}